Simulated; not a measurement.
{"formula": "CaHAsO4·H2O", "space_group": "Pbcn", "property": "point defect", "of": {"defect": "V on Ca's site"}, "method": {"name": "r²SCAN+rVV10 supercell at one k-point, searched from several starting structures in PBEsol, corrected for its size, and set against HSE06's band edges", "program": "VASP 6.6.1, with our DFT code for the band edges and the permittivity, and pydefect 0.10.1 for the correction", "known_error": "Twenty-nine levels of Ti to Cu, nearly all in tetrahedral semiconductors, were 0.2 eV from measured ones on average, but both in gaps of over 3.5 eV were 0.8 too high; formation energies were 0.5 eV off for Schottky and Frenkel pairs, nearly all in halides, and a like calculation of neutral oxygen vacancies was 0.8 eV off."}, "notes": ["Charges from +3 to −3 were calculated, in a supercell of 160 atoms whose images lie 10.5 Å apart. There, at one mean-value k-point, away from Γ, VASP relaxed 41 defect structures with PBEsol, and then, with r²SCAN+rVV10, the best at each charge that the defect held. A relaxation stops, often at its first step in the second functional, once it is predicted to gain under 4 meV more in the first or 8 meV in the second, and that gain is counted. One that runs out of steps may have up to 50 meV left. The size correction (after Kumagai and Oba) uses a static permittivity of 6.5 to 8.1 by axis.", "Only the nearest neighbours are listed, so longer bonds may be left out.", "The remaining notes are on the crystal's structure and ground state.", "The gap in r²SCAN+rVV10 is typically 20 to 30% too narrow, by our tests."], "caution": "Some of these results are doubtful; see the notes after them.", "structure": {"cell": {"a": 6.877, "b": 7.885, "c": 15.766}, "sites": [["Ca", "8d", 0.1238, 0.1844, 0.0459], ["H", "8d", 0.0841, 0.1254, 0.6498], ["H", "8d", 0.172, 0.0126, 0.2137], ["H", "8d", 0.1857, 0.236, 0.3118], ["As", "8d", 0.1258, 0.4393, 0.8875], ["O", "8d", 0.0438, 0.303, 0.577], ["O", "8d", 0.0448, 0.3677, 0.364], ["O", "8d", 0.1074, 0.0051, 0.6595], ["O", "8d", 0.2037, 0.0626, 0.465], ["O", "8d", 0.2181, 0.3533, 0.7943]], "relaxed_in": "r²SCAN+rVV10", "starting_structure": "a measured one from the Crystallography Open Database"}, "values": {"stable_charges": null, "transition_levels": null, "formation_energy_with_fermi_level_at_valence_band_top_eV": null, "formation_energy_with_fermi_level_in_mid_gap_eV": null}, "ground_state": {"method": "r²SCAN+rVV10", "program": "our DFT code", "energy_above_hull_meV_per_atom": 5, "magnetic_order": "none"}, "notes_on_the_results": {"notes": ["The band edges are HSE06's, by our DFT code, 6.3 eV apart. Aligned by the mean electrostatic potential, HSE06's valence-band top lies 0.81 eV below r²SCAN+rVV10's, and its conduction-band bottom 0.51 eV above r²SCAN+rVV10's, whose gap is 4.95 eV with the supercell's settings. Unless it is said below, a deep level stays put while those edges move, so its depth changes by that edge's shift.", "The defect's levels aren't settled, since at a charge of +3 a run didn't finish or didn't settle.", "The study goes on without counting those runs of the defect, so none of the numbers below is settled. The perfect crystal itself may gain by the distortion that one of the defect's states sets off. As the Fermi level rises through the gap, the defect's charge goes from +3 to +2, then +1, then 0, then −2, then −3. (+3/+2) lies 1.03 eV above the valence-band top and 5.24 eV below the conduction-band bottom. (+2/+1) lies 2.09 eV above the valence-band top and 4.19 eV below the conduction-band bottom. (+1/0) lies 3.53 eV above the valence-band top and 2.74 eV below the conduction-band bottom. (0/−2) lies 4.88 eV above the valence-band top and 1.39 eV below the conduction-band bottom. It takes more than one electron at once (negative U), and there the charge −1 lies 0.34 eV higher. (−2/−3) lies 4.95 eV above the valence-band top and 1.32 eV below the conduction-band bottom.", "At a charge of +3, it has 6 O at 1.79 to 2.04 Å, where Ca had 7 O at 2.34 to 2.65 Å (of which 1 O is now 3.56 Å away), and 3 H atoms have moved 0.8 to 1.0 Å off their sites. At a charge of +2, with one unpaired electron and 89% of the atoms' spin on one V, it has 6 O at 1.81 to 2.05 Å, where Ca had 7 O at 2.34 to 2.65 Å (of which 1 O is now 3.46 Å away), and 2 H atoms have moved 0.9 to 1.0 Å off their sites. At a charge of +1, with two unpaired electrons and 97% of the atoms' spin on one V, it has 6 O at 2.02 to 2.09 Å, where Ca had 7 O at 2.34 to 2.65 Å (of which 1 O is now 3.41 Å away). At a charge of 0, with one unpaired electron and 85% of the atoms' spin on one V, it has 6 O at 1.64 to 2.15 Å, where Ca had 7 O at 2.34 to 2.65 Å (of which 1 O is now 3.53 Å away), and 3 O atoms have moved 0.9 to 1.1 Å off their sites. At a charge of −2, with one unpaired electron and 83% of the atoms' spin on one V, it has 6 O at 1.65 to 2.12 Å, where Ca had 7 O at 2.34 to 2.65 Å (of which 1 O is now 3.54 Å away), and lies 0.4 Å off the site, and 2 O atoms have moved 1.2 to 1.3 Å off their sites.", "Formation energy, not settled: 1.29 eV with the Fermi level in mid-gap (−4.97 eV at the valence-band top and −2.43 eV at the conduction-band bottom), under the conditions of growth that favour the defect most, with chemical potentials, counted from the elements at 0 K, of −4.65 eV for V and −5.92 eV for Ca, in equilibrium with H₂ gas at 1000 K and 1 bar, solid H₂O from the Materials Project, solid CaAs₂O₆ from the Materials Project, solid Ca₅(AsO₄)₃(OH) from the Materials Project and solid Ca₂V₂O₇ from the Materials Project. Where the energy is below zero, the defect would form until it had moved the Fermi level. These energies put the crystal 5 meV per atom above its competing phases of other formulas, which is within the functional's error, so it is taken as level with them, which narrows the chemical potentials' range or fixes them.", "At a charge of 0 the defect can capture a hole from the valence-band top, which frees 3.53 eV. Its luminescence isn't settled, since its levels aren't, so these numbers are only for information. The atoms then move, by 10.3 amu^½ Å in mass-weighted distance, and give 2.70 eV to phonons, so the emission peaks at 0.83 eV. Of that relaxation, 0.27 eV is the correction for the cell's size, mostly for the ions' polarisation beyond it. The motion and its forces are only those within the cell. By the forces that set off that motion, the phonons' mean energy is 38 meV, and so the Huang–Rhys factor is 71. That makes the band 0.75 eV wide at half its height in the cold, and 0.95 eV at 300 K. The two states' parabolas cross 0.06 eV up, which is the classical barrier to capture without light. Any error in HSE06's gap passes into these energies.", "At a charge of +3, +1 and −3 at least one starting structure didn't settle, or rearranged the whole cell, and is left out. Where V has a partly filled d or f shell, its levels are less sure, since r²SCAN misplaces such a shell. The spin isn't settled, since with two unpaired electrons the charge of −3 lies only about 0.08 eV higher than with none."]}, "run_times": {"this_property": ["Our DFT code, r²SCAN single point, 2 runs (80 atoms): 17 s (12 k-points) and 28 s (48 k-points) on 16 vCPUs (AMD EPYC).", "Our DFT code, r²SCAN single point with band energies, 3 runs (80 atoms): from 13 s (30 k-points, bands at 4 k-points) to 34 s (12 k-points, bands at 22 k-points) on 16 vCPUs (AMD EPYC), summing to 66 s.", "Our DFT code, HSE06 single point with band energies (80 atoms, 8 k-points, bands at 1 k-point): 3.0 min on 32 vCPUs (AMD EPYC).", "Our DFT code, r²SCAN DFPT Γ-point phonons, permittivity and Born charges with their ground state (80 atoms, 12 k-points, further k-points of its own for the field's response): 3.4 min on 16 vCPUs (AMD EPYC).", "pydefect, finite-size charge corrections, 59 runs: 2 to 4 s each on 4 vCPUs, summing to 2.6 min.", "Its runs, timed or not, include those on the perfect crystal, and any on an element, but not those behind its hull of competing phases."]}}